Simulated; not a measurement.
{"series": "The residual resistivity of aluminides with Si on sites of Al, about 25 for each 100 of all the crystal's sites", "what_changes": "the host", "about": "These values are gathered from the members' own records, and the series may have further members that aren't given here. A pair of members is compared in the methods that have both. The methods disagree on it if two put it in opposite orders, each by more than any stated margin, and it's otherwise too close to tell if one is within that margin. Signs are counted likewise. A percentage is null where the mean size is within the margin. Agreement between methods doesn't show that they're right.", "quantities": [{"quantity": "the residual resistivity, in µΩ·cm", "methods_and_checks": ["The Kubo–Greenwood formula on plane-wave DFT in VASP, with our own extrapolation from an added scattering rate η to none, in three random supercells of about 200 sites, with their atoms at rest after relaxations by a learned potential and then PBEsol. The cells' scatter leaves a value unsure by several per cent or more, in all the methods alike, so close members' order is unsure. We didn't calculate whether a crystal would hold so much disorder. We compared about 680 of our results with about 3 defects for each 100 sites, in PBEsol, with the dilute limit by another method and program, which they needn't match exactly. In hosts with ample carriers, about 530 defects with no spin gave a median of 0.99 times that limit, with four fifths between 0.78 and 1.22 times, and all between 0.3 and 2.5. Another 70 weak scatterers, whose limit is under 5 µΩ·cm, gave 0.8 to 2.3 times, and 34 that were run with spin 0.2 to 1.9. In semimetals and other hosts with few carriers, 46 gave 0.1 to 3.3 times. That leaves out the cases that we call unresolved and ten whose guests lay in another place, and no larger amount was compared. The functionals share these errors, so their spread is no bound on them. This method narrowly passed its lab check on crystals. r²SCAN (or PBEsol, for three with moments) was off by a factor of 1.32 on average, where our limit for passing is 1.35, against the measured residual resistivities of 21 crystals with 2 to 26% of vacancies or solutes. It gave 0.6 to 1.3 times the measured value, but 3.5 times for one nitride whose perfect crystal is unstable. It put in the right order all ten pairs that differ only in amount, and whose measured values differ by over 20%. None had interstitials or exchanged atoms, and none was of NiAl, TiN, Ru, Mo, Rh or Ir."], "members": [{"member": "NiAl (CsCl type), with 25.0 for each 100 of all its sites, which is 50% of its Al sites", "r²SCAN": 13.4, "PBEsol": 13.0, "LDA": 12.9}, {"member": "RuAl (CsCl type), with 25.0 for each 100 of all its sites, which is 50% of its Al sites", "r²SCAN": 7.6, "PBEsol": 8.2, "LDA": 8.2}], "agreement": {"margin": 2.0, "all methods": {"on_each_member's_sign": {"agree": 2, "disagree": 0}, "on_each_pair's_order": {"agree": 1, "disagree": 0}}, "PBEsol against r²SCAN": {"on_each_member's_sign": {"agree": 2, "disagree": 0}, "on_each_pair's_order": {"agree": 1, "disagree": 0}, "mean_difference": 0.1, "mean_absolute_difference_as_percent_of_the_mean_size": 4.8, "mean_absolute_difference_in_changes_between_members_as_percent_of_their_mean_size": 17.2}, "LDA against r²SCAN": {"on_each_member's_sign": {"agree": 2, "disagree": 0}, "on_each_pair's_order": {"agree": 1, "disagree": 0}, "mean_difference": 0.05, "mean_absolute_difference_as_percent_of_the_mean_size": 5.2, "mean_absolute_difference_in_changes_between_members_as_percent_of_their_mean_size": 19.0}}}]}